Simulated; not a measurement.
{"formula": "(PCl4)(ICl2)", "space_group": "P-42_1m", "property": "electric field gradients and quadrupole couplings", "method": {"name": "r²SCAN+rVV10", "program": "dft", "known_error": "In our tests on 74 crystals, 83 quadrupole couplings of various elements lay typically 10% from the measured ones, and within 25% four times in five, though small ones can be far off."}, "notes": ["The gradients are for atoms at rest. Vzz is the tensor's principal value of largest size. A coupling is the size of eQVzz/h, for the isotope's tabulated quadrupole moment Q (Stone, IAEA, INDC(NDS)-0833, 2021). A site's number counts its element's sites in the structure's order.", "Spin–orbit coupling is left out, which can move the gradients at and beside I. In our tests it moved some heavy elements' by next to nothing, and Bi's in Bi₂Se₃ by over half.", "The remaining notes are on the crystal's structure and ground state.", "In a crystal of molecules, the gap in r²SCAN+rVV10 was typically 35 to 45% narrower than by G₀W₀ in our tests.", "With spin–orbit coupling a gap in r²SCAN+rVV10 is usually too narrow, so it needn't be nearer the real one than the gap without."], "structure": {"cell": {"a": 9.27, "c": 5.591}, "sites": [["P", "2a", 0, 0, 0], ["I", "2c", 0, 0.5, 0.3345], ["Cl", "4e", 0.1957, 0.6957, 0.3369], ["Cl", "8f", 0.0859, 0.8551, 0.7894]], "relaxed_in": "r²SCAN+rVV10", "starting_structure": "a calculated one from the Materials Project"}, "values": {"sites": {"P": {"Vzz_1e21_V_per_m2": 0.084, "asymmetry": 0.0}, "I": {"Vzz_1e21_V_per_m2": 177, "asymmetry": 0.01, "isotope": "127I", "quadrupole_coupling_size_MHz": 2946, "highest_NQR_line_MHz": 884}, "Cl1": {"Vzz_1e21_V_per_m2": 20.2, "asymmetry": 0.06, "Vzz_axis": "at right angles to c (towards a neighbouring I)", "isotope": "35Cl", "quadrupole_coupling_size_MHz": 39.9, "highest_NQR_line_MHz": 20.0}, "Cl2": {"Vzz_1e21_V_per_m2": 32.7, "asymmetry": 0.04, "Vzz_axis": "towards a neighbouring P", "isotope": "35Cl", "quadrupole_coupling_size_MHz": 64.6, "highest_NQR_line_MHz": 32.3}}}, "ground_state": {"method": "r²SCAN+rVV10", "program": "dft", "energy_above_hull_meV_per_atom": 0, "magnetic_order": "none"}, "notes_on_the_results": {"notes": ["By Löwdin's projections, Cl1's p orbital along the axis of Vzz holds 1.58 electrons, and the two across it 1.95 each on average; Cl2's p orbital along the axis of Vzz holds 1.34 electrons, and the two across it 1.89 each on average. These counts move charge from anions to cations, so they compare only between sites with like neighbours, and to about 0.03 electron. In our tests such counts followed large changes of a gradient, but not always those of about 10%."]}, "run_times": {"this_property": ["r²SCAN+rVV10 single point with electric field gradients (16 atoms, 80 k-points): 29 s on 4 vCPUs (Intel Xeon).", "r²SCAN+rVV10 single point (16 atoms, 80 k-points): 40 s on 4 vCPUs (Intel Xeon).", "Together these used 4.6 vCPU-minutes."]}}